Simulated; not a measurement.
{"formula": "ZrMnGa", "space_group": "Imma", "property": "electric field gradients and quadrupole couplings", "method": {"name": "r²SCAN", "program": "dft", "known_error": "In our tests on 74 crystals, none a known magnet or with a U, 83 quadrupole couplings lay typically 10% from the measured ones, but small ones can be far off, and in four salts with nearly degenerate d orbitals Fe's Mössbauer splittings were mostly 1.6 to 3 times too large."}, "notes": ["The gradients are for atoms at rest. Vzz is the tensor's principal value of largest size. A coupling is the size of eQVzz/h, for the isotope's tabulated quadrupole moment Q (Stone, IAEA, INDC(NDS)-0833, 2021).", "The gradients are those of the magnetic state, whose order, uneven filling of the orbitals or slight distortion can give a site a gradient or an asymmetry that the structure's symmetry forbids. Where it makes a site's atoms differ, the largest is given. An NQR line leaves out the hyperfine field of that order, which would split it.", "The remaining notes are on the crystal's structure and ground state.", "r²SCAN can give a metal moments that are too large, or that the real one lacks, and can choose the wrong order.", "r²SCAN's large moments on Mn made several metals' volumes over 5% too large in our tests."], "caution": "Some of these results are doubtful; see the notes after them.", "structure": {"cell": {"a": 5.3, "b": 5.292, "c": 7.293}, "sites": [["Zr", "4e", 0, 0.25, 0.6231], ["Mn", "4c", 0.25, 0.25, 0.25], ["Ga", "4a", 0, 0, 0]], "relaxed_in": "r²SCAN", "starting_structure": "a calculated one from the Alexandria database"}, "values": {"sites": {"Zr": {"Vzz_1e21_V_per_m2": 3.74, "asymmetry": 0.84, "isotope": "91Zr", "quadrupole_coupling_size_MHz": 15.9, "highest_NQR_line_MHz": 4.32}, "Mn": {"Vzz_1e21_V_per_m2": 2.66, "asymmetry": 0.73, "isotope": "55Mn", "quadrupole_coupling_size_MHz": 21.3, "highest_NQR_line_MHz": 5.88}, "Ga": {"Vzz_1e21_V_per_m2": 5.29, "asymmetry": 0.72, "Vzz_axis": "at 73° to its shortest bond (to Mn)", "isotope": "69Ga", "quadrupole_coupling_size_MHz": 21.9, "highest_NQR_line_MHz": 11.9}}}, "ground_state": {"method": "r²SCAN", "program": "dft", "energy_above_hull_meV_per_atom": 38, "magnetic_order": "ferrimagnetic", "kind_of_order_is_decided_in_this_method": false}, "notes_on_the_results": {"notes": ["By Löwdin's projections, Ga's p orbital along the axis of Vzz holds 0.78 electrons, and the two across it 1.00 each on average. These counts move charge from anions to cations, so they compare only between sites with like neighbours, and to about 0.03 electron. In our tests such counts followed large changes of a gradient, but not always those of about 10%.", "At Zr and Mn, a coarser mesh of k-points may change the gradient by up to a quarter, or by 0.04 × 10²¹ V/m² where it is small.", "Where the asymmetry is near 1, Vzz's sign and axis say little.", "The remaining notes are on the crystal's structure and ground state.", "The magnetic order is undecided, since the lowest states are too close to rank with confidence."]}, "run_times": {"this_property": ["r²SCAN single point with electric field gradients, 2 runs (6 atoms, spin-polarised): 40 s (12×12×12 k-mesh) and 89 s (16×16×16 k-mesh) on 16 vCPUs (AMD EPYC).", "r²SCAN single point (6 atoms, 10×10×10 k-mesh, spin-polarised): 32 s on 16 vCPUs (AMD EPYC).", "Together these used 43 vCPU-minutes."]}}